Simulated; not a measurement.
{"formula": "Ti4CoGe", "space_group": "P4/mcc", "property": "orbital make-up of the electronic states", "method": {"name": "r²SCAN, with Löwdin's projections of the states", "program": "our DFT code", "known_error": "In our tests on 61 crystals, our DFT code and VASP agreed within 0.05 eV on a centre and 1 point on a share nine times in ten, but another choice of orbitals often changes a share by 10 to 60% of itself, and typically moves a centre by 0.1 eV, or by 0.3 for an early metal's d and 0.7 for a metal's p."}, "notes": ["Our DFT code projects the states on free atoms' orbitals, made orthogonal by Löwdin's method, and our own script averages over energy, so counts and shares are approximate.", "A shell's centre is the mean energy of the middle 80% of its filled states, over all its element's atoms, and its marks are the means around their 10% and 90% points. Its count includes its share of the bonds, so a formally empty shell has one too.", "Energies are from the Fermi level, and states are counted down to −12 eV, or −17 for Ti 3d, Ge 4s and Ge 4p. A shell may have gaps between its marks, so its centre is a mean and needn't be a level. Weight in a distant band can pull a mark far out, and the centre too.", "Densities of states are of both spins, and are converged to about 5%, except beside narrow peaks and in dips. Those at the Fermi level are averaged over about 0.1 eV, so beside a steep edge they take in its tail.", "The rest of the states lies in shells that aren't named, such as most elements' outer s, or in no orbital, as between the atoms. Most metals' empty p shells aren't projected on, so their neighbours' counts and shares take in part of that weight.", "The remaining notes are on the crystal's structure and ground state.", "r²SCAN puts the magnetic metals Cr, Fe and Co too low in energy beside many of their compounds, so one that has been made can seem unstable, most of all where that element is among its competing phases."], "caution": "The crystal's structure or ground state is in some doubt; see the notes after the results.", "structure": {"cell": {"a": 6.053, "c": 5.114}, "sites": [["Ti", "8m", 0.1496, 0.326, 0], ["Co", "2a", 0, 0, 0.25], ["Ge", "2c", 0.5, 0.5, 0.25]], "relaxed_in": "r²SCAN", "starting_structure": "a calculated one from the Alexandria database"}, "values": {"filled_shells": {"Ti 3d": {"electrons_per_atom": 2.9, "centre_eV": -1.42, "lower_mark_eV": -3.5, "upper_mark_eV": -0.3}, "Co 3d": {"electrons_per_atom": 7.9, "centre_eV": -2.25, "lower_mark_eV": -3.1, "upper_mark_eV": -1.0}, "Ge 4s": {"electrons_per_atom": 1.4, "centre_eV": -9.14, "lower_mark_eV": -11.4, "upper_mark_eV": -4.1}, "Ge 4p": {"electrons_per_atom": 3.2, "centre_eV": -3.34, "lower_mark_eV": -7.1, "upper_mark_eV": -1.3}}, "states_at_the_fermi_level_per_eV_per_atom": 1.23, "mean_states_per_eV_per_atom_in_ranges_from_the_fermi_level": {"−1.5 to 0 eV": 1.08, "−0.3 to 0 eV": 0.92, "0 to 0.3 eV": 1.02, "0 to 1.5 eV": 0.99}, "shares_at_the_fermi_level_percent": {"Ti 3d": 77, "Co 3d": 12, "Ge 4p": 2, "the rest": 9}, "states_at_the_fermi_level_per_eV_per_atom_of_its_element": {"Ti 3d": 1.42, "Co 3d": 0.89, "Ge 4s": 0.02, "Ge 4p": 0.14}}, "ground_state": {"method": "r²SCAN", "program": "our DFT code", "energy_above_hull_meV_per_atom": 105, "magnetic_order": "antiferromagnetic"}, "notes_on_the_results": {"notes": ["Within 1.5 eV of the Fermi level the density of states, per eV and atom and averaged over about 0.1 eV, is highest (1.53) at −0.65 eV. Within 1.5 eV of the Fermi level it is lowest (0.75) at +0.60 eV.", "The remaining notes are on the crystal's structure and ground state.", "Only some starts reach its moments, and DFT often gives such a metal moments that the real one lacks, so this one's may not be real."]}, "run_times": {"this_property": ["Our DFT code, r²SCAN single point with density of states (12 atoms, 252 k-points, 1,573-point k-mesh for the density of states, spin-polarised): 59 s on 16 vCPUs (AMD EPYC)."]}}